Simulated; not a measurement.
{"formula": "Mg5MnSb4", "space_group": "P3m1", "property": "altermagnetism and spin splitting", "method": {"name": "r²SCAN+rVV10", "program": "dft", "known_error": "Its classing of a given order agreed with a second analysis for all 137 antiferromagnets in our tests, so it is as sure as the calculated order and structure."}, "notes": ["These values belong to the calculated collinear order, which may well not be the real one, and another order would have others.", "The values leave out spin–orbit coupling.", "The remaining notes are on the crystal's structure and ground state.", "A non-collinear magnetic order, of which none was calculated, may be lower.", "Without a U, the gap in r²SCAN+rVV10 of a compound with moments on an open d shell can be several times too narrow.", "With spin–orbit coupling a gap in r²SCAN+rVV10 is usually too narrow, so it needn't be nearer the real one than the gap without.", "r²SCAN+rVV10 can choose the wrong magnetic order, or give one to a crystal that really has none."], "caution": "The crystal's structure or ground state is in some doubt; see the notes after the results.", "values": {"is_altermagnet": false, "largest_spin_moment_within_a_sphere_μB": 4.28}, "structure": {"cell": {"a": 4.518, "c": 14.376}, "sites": [["Mg", "1a", 0, 0, 0], ["Mg", "1a", 0, 0, 0.4973], ["Mg", "1b", "1/3", "2/3", 0.1856], ["Mg", "1b", "1/3", "2/3", 0.6814], ["Mg", "1c", "2/3", "1/3", 0.8667], ["Mn", "1c", "2/3", "1/3", 0.3681], ["Sb", "1a", 0, 0, 0.2998], ["Sb", "1a", 0, 0, 0.796], ["Sb", "1c", "2/3", "1/3", 0.0708], ["Sb", "1c", "2/3", "1/3", 0.5664]], "relaxed_in": "r²SCAN+rVV10", "starting_structure": "a calculated one from the Alexandria database"}, "ground_state": {"method": "r²SCAN+rVV10", "program": "dft", "energy_above_hull_meV_per_atom": 27, "magnetic_order": "antiferromagnetic"}, "notes_on_the_results": {"notes": ["In the calculated order, spins are opposed in 2/3 of the Mn–Mn pairs at 4.52 Å. The real crystal's pattern can be another.", "It isn't an altermagnet, since a translation takes one spin's atoms to the other's, which makes the two spins' bands the same at every k-point. None of the orders that were searched is one.", "The remaining notes are on the crystal's structure and ground state.", "In its magnetic order, a distortion shifts atoms by up to 0.02 Å, which is averaged out in the structure that is given."]}}